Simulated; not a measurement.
{"formula": "CsAuI3", "space_group": "I4/mmm", "property": "an insulator's quasiparticle gap, with spin–orbit coupling", "method": {"name": "G₀W₀ with spin–orbit coupling, starting from the crystal as relaxed in r²SCAN+rVV10", "program": "dft", "run_in": "G₀W₀ with spin–orbit coupling", "as_run": ["G₀W₀ from r²SCAN, by the DFT code, on the structure that r²SCAN+rVV10 relaxed in the DFT code, with the screening's full dependence on frequency and without phonons. Each band edge is then moved as spin–orbit coupling moves it in r²SCAN."], "by_quantity": ["band gap, least direct gap: G₀W₀ from r²SCAN, plus r²SCAN's shift by spin–orbit coupling"], "in_general": "One step of many-body perturbation theory corrects the band edges, usually r²SCAN's. With elements beyond Ni, each then moves as spin–orbit coupling moves it in r²SCAN. Excitons and phonons are left out. On 23 heavy-atom crystals it missed measured gaps by 0.2 eV on average and 0.9 at worst, mostly too wide. Beyond those, CsF's was 0.8 too narrow. Copper's filled d levels make gaps about 1 eV too narrow, probably partly because our basis is incomplete. The DFT code calculates the quasiparticle levels, and r²SCAN's with and without the coupling. Our own scripts extrapolate the first in plane waves and k-points, interpolate them onto the crystal's denser bands, and add the coupling's effect.", "caveats": ["No parameter was fitted to measurement, but r²SCAN is G₀W₀'s usual start here because it came nearest to measured gaps in tests, which may have included this crystal."]}, "notes": ["G₀W₀ from r²SCAN, by the DFT code, on the structure that r²SCAN+rVV10 relaxed in the DFT code, with the screening's full dependence on frequency and without phonons. Each band edge is then moved as spin–orbit coupling moves it in r²SCAN."], "caution": "Some of these results are doubtful; see the notes after them.", "values": {"band_gap_by_G₀W₀_plus_r²SCAN's_shift_by_spin–orbit_coupling_in_eV": 0.83, "least_direct_gap_by_G₀W₀_plus_r²SCAN's_shift_by_spin–orbit_coupling_in_eV": 0.87, "excess_of_the_least_direct_gap_over_the_band_gap_by_G₀W₀_plus_r²SCAN's_shift_by_spin–orbit_coupling_in_eV": 0.04}, "structure": {"cell": {"a": 8.216, "c": 11.992}, "sites": [["Cs", "4d", 0, 0.5, 0.25], ["Au", "2a", 0, 0, 0], ["Au", "2b", 0, 0, 0.5], ["I", "4e", 0, 0, 0.2183], ["I", "8h", 0.2689, 0.2689, 0]], "relaxed_in": "r²SCAN+rVV10", "starting_structure": "a measured one from the Crystallography Open Database"}, "notes_on_the_results": {"notes": ["Band gap in G₀W₀, with spin–orbit coupling: 0.83 eV, indirect, from a point near k = (0.4, 0, 0) to a point near k = (0.49, 0, 0.01). At their nearest, the two edges' k-points lie 0.07 Å⁻¹ apart. The least direct gap is 0.87 eV, at a point near k = (0.45, 0, 0). Other k-points, in another valley or along a flat band, lie so near an edge in energy that whether the gap is direct is too close to tell. Taken at face value, the conduction band is 0.02 eV higher at the zone-boundary point k = (0.5, 0, 0.5) than at a point near k = (0.49, 0, 0.01). Here k is in the reciprocal axes of the conventional cell. Without the coupling the band gap is 0.89 eV. The steps and the error that follow are of that gap.", "In r²SCAN without rVV10, G₀W₀'s two edge states lie 0.55 eV apart. With bare exact exchange in place of r²SCAN's exchange and correlation they would lie 3.5 eV apart, so screening takes back 2.6 eV. The quasiparticles' weights Z are 0.72 at the top and 0.72 at the bottom.", "Convergence: 128 k-points, with the screening and the empty bands cut off at 100 eV, give an unconverged 0.89 eV. Extrapolating the mesh, from 64 and 128 points, changes that by +0.03 eV. Extrapolating the basis, by runs with harder PAW files and cutoffs of up to 260 eV on a coarser mesh, and by a remainder that is fitted to higher cutoffs in small cells, changes it by −0.03 eV. An edge lies between the mesh's points, where the correction is interpolated. The numerical error is about ±0.17 eV, mostly from carrying the basis's effect from the coarser mesh to the edge states."], "on_the_method": {"caveats": ["An edge lies between the mesh's points, where the correction is interpolated. The numerical error is about ±0.17 eV, mostly from carrying the basis's effect from the coarser mesh to the edge states."], "uncertainty_of_the_calculation": {"band gap": "0.17 eV"}}}, "run_times": {"this_calculation": ["G₀W₀@r²SCAN quasiparticle energies with their ground state, 3 runs (10 atoms): from 17 s (16 k-points, 998 bands, 100 eV screening cutoff) to 54 s (1 k-point, 3,932 bands, 260 eV screening cutoff) on 16 vCPUs (AMD EPYC), summing to 89 s.", "G₀W₀@r²SCAN quasiparticle energies with their ground state, 3 runs (10 atoms, 1 k-point): from 16 s (998 bands, 100 eV screening cutoff) to 93 s (2,027 bands, 165 eV screening cutoff) on 4 vCPUs (Intel Xeon), summing to 2.7 min.", "G₀W₀@r²SCAN quasiparticle energies with their ground state, 2 runs (10 atoms, 998 bands, 100 eV screening cutoff): 31 s (4×4×4 k-mesh) and 63 s (128 k-points) on 60 vCPUs (AMD EPYC).", "r²SCAN+rVV10 single point with band energies, 4 runs (10 atoms, 75 k-points): from 9 s (bands at 6 k-points) to 32 s (bands at 5 k-points) on 4 vCPUs, summing to 70 s.", "r²SCAN single point, 2 runs (10 atoms): 11 s (3×3×3 k-mesh) and 21 s (5×5×5 k-mesh) on 4 vCPUs.", "r²SCAN single point with band energies (10 atoms, 75 k-points, bands at 60 k-points): 8 s on 16 vCPUs (AMD EPYC).", "r²SCAN single point with band energies, 5 runs (10 atoms, 75 k-points): from 11 s (bands at 5 k-points) to 23 s (bands at 33 k-points) on 4 vCPUs (Intel Xeon), summing to 83 s.", "r²SCAN+SOC single point with band energies, 2 runs (10 atoms, 75 k-points): 16 s (bands at 9 k-points) and 40 s (with a search for the band edges over many further k-points) on 16 vCPUs (AMD EPYC).", "Together these used 2.6 vCPU-hours."]}}